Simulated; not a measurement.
{"formula": "Sc2Cu4Ga3Al", "space_group": "P-4m2", "property": "optical response and colour of a metal", "method": {"name": "r²SCAN", "program": "dft", "known_error": "In our tests on 21 metals, its reflectance near 633 nm missed the measured one by 4 percentage points in the median, but by 19 to 28 in copper, TiN and AuAl₂, and in an earlier test by 38 in VN."}, "notes": ["The spectrum is that of independent particles, without local fields or spin–orbit coupling. The free electrons' damping isn't calculated, but taken as 0.1 eV. The transitions between bands are smeared by 0.1 eV, and their lifetimes, which would smooth peaks and dips, are left out.", "A reflectance is a flat surface's at normal incidence, and the colour is that of its mirror reflection in daylight. They and ε are means over polarisations. The film is free-standing and has that mean ε, and the sunlight is AM1.5G. The sphere is far smaller than the wavelength, and a value for a range is a mean over photon energy. The dip is the lowest clear local minimum from 390 to 750 nm, and its place is only rough.", "r²SCAN puts the filled d bands of Cu too high, so any transitions from them begin too low, in a true metal by some tenths of an eV.", "The lowest plasmon is taken as the first energy at which ε₁ rises through zero with an ε₂ under 2, or under 5 if that zero is sharp. The strongest peak of energy loss can lie far higher. Over 8 eV ε₁ often grazes zero, so the plasmon can be many eV wide, and another zero could have counted. Its energy hasn't been tested against measurement."], "structure": {"cell": {"a": 3.875, "c": 10.43}, "sites": [["Sc", "2g", 0, 0.5, 0.2504], ["Cu", "1a", 0, 0, 0], ["Cu", "1b", 0.5, 0.5, 0], ["Cu", "2g", 0, 0.5, 0.6411], ["Ga", "1c", 0.5, 0.5, 0.5], ["Ga", "2g", 0, 0.5, 0.8622], ["Al", "1d", 0, 0, 0.5]], "relaxed_in": "r²SCAN", "starting_structure": "a calculated one from the Alexandria database"}, "values": {"unscreened_plasma_energy_of_free_electrons_eV": 5.93, "least_unscreened_plasma_energy_over_polarisations_eV": 5.58, "polarisation_of_plasmon_and_onset": "none, as they are those of the mean ε", "lowest_plasmon_eV": 14.37, "interband_onset_eV": null, "reflectance_percent": {"450 nm": 42, "550 nm": 47, "633 nm": 53, "650 nm": 55}, "permittivity_at_633_nm": {"ε1": -4.1, "ε2": 11}, "dip_in_reflectance": {"wavelength_nm": 480, "reflectance_percent": 41}, "interband_ε2": {"0.5 eV": 45, "0.75 eV": 43, "1 eV": 29, "1.25 eV": 20, "1.5 eV": 13, "2 eV": 11, "3 eV": 15, "5 eV": 7.0}, "plasmonic_quality_−ε1/ε2_at_633_nm": 0.36, "colour_CIELAB": {"L*": 74, "a*": 5, "b*": 5, "C*": 7}, "sunlight_absorbed_by_an_opaque_piece_percent": 36, "daylight_through_a_10_nm_film_percent": 37, "width_of_hyperbolic_range_eV": 0.0, "absorption_of_a_small_sphere_in_water_um2_per_um3": {"400 to 700 nm": 19, "700 to 1350 nm": 5.4}, "mean_interband_ε2_from_800_to_2500_nm": 30}, "ground_state": {"method": "r²SCAN", "program": "dft", "energy_above_hull_meV_per_atom": 80, "magnetic_order": "none"}, "notes_on_the_results": {"notes": ["The free electrons' plasma energy is 5.93 eV (6.1 across c and 5.6 along c). The mean ε₁ first rises through zero at 2.39 eV, but with an ε₂ of 11 that is too damped to count as a plasmon. The lowest zero that is sharp, or has little loss, is the plasmon at 14.37 eV.", "Up to 8 eV, the mean ε₂ of the transitions between bands has a local peak of 15 at 3.1 eV. It is already over 1 at 0.3 eV, the lowest energy that is looked at, so no onset is given. A clear window, in which it stays under 1 just above the plasmon, is looked for only where the plasmon lies under 5 eV.", "At 633 nm, depending on the polarisation, it reflects 56% across c and 48% along c, a contrast of 8 points.", "Between 0.5 and 5 eV, a small sphere of it in water absorbs with its most prominent peak at 2.32 eV, where its cross-section for each volume is 22 μm² per μm³ and ε is −0.78 + 9.5i. By 5 eV that cross-section has risen further, to 73. The sphere's plasmon needs ε₁ near −3.5 and a small ε₂.", "From 3.16 eV to 3.46 eV, ε₁ is negative for one polarisation and positive for another, and that is the widest of several such stretches. But to count as hyperbolic it has to be larger in size than ε₂ in both, and no such range is 0.05 eV wide. Within that stretch it comes nearest at 3.23 eV, where ε is −0.76 + 15i across c and 0.65 + 14i along c."]}, "run_times": {"this_property": ["r²SCAN single point with independent-particle optics (10 atoms, 384 k-points, 192-point k-mesh for the optics, 131 bands, k·p interpolation between the k-points): 80 s on 4 vCPUs (AMD EPYC)."]}}